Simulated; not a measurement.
{"formula": "Ta2MoMn", "space_group": "Pmma", "property": "electric field gradients and quadrupole couplings", "method": {"name": "r²SCAN", "program": "dft", "known_error": "In our tests on 74 crystals, 83 quadrupole couplings of various elements lay typically 10% from the measured ones, and within 25% four times in five, though small ones can be far off."}, "notes": ["The gradients are for atoms at rest. Vzz is the tensor's principal value of largest size. A coupling is the size of eQVzz/h, for the isotope's tabulated quadrupole moment Q (Stone, IAEA, INDC(NDS)-0833, 2021). A site's number counts its element's sites in the structure's order.", "Spin–orbit coupling is left out, which can move the gradients at and beside Ta. In our tests it moved some heavy elements' by next to nothing, and Bi's in Bi₂Se₃ by over half."], "caution": "Some of these results are doubtful; see the notes after them.", "structure": {"cell": {"a": 4.442, "b": 3.128, "c": 8.884}, "sites": [["Ta", "2e", 0.25, 0, 0.1156], ["Ta", "2e", 0.25, 0, 0.6332], ["Mo", "2f", 0.25, 0.5, 0.3698], ["Mn", "2f", 0.25, 0.5, 0.8808]], "relaxed_in": "r²SCAN", "starting_structure": "a calculated one from the Alexandria database"}, "values": {"sites": {"Ta1": {"Vzz_1e21_V_per_m2": 1.38, "asymmetry": 0.45, "isotope": "181Ta", "quadrupole_coupling_size_MHz": 106, "highest_NQR_line_MHz": 22.3}, "Ta2": {"Vzz_1e21_V_per_m2": -2.15, "asymmetry": 0.11, "isotope": "181Ta", "quadrupole_coupling_size_MHz": 165, "highest_NQR_line_MHz": 35.3}, "Mo": {"Vzz_1e21_V_per_m2": 1.31, "asymmetry": 0.35, "isotope": "95Mo", "quadrupole_coupling_size_MHz": 0.696, "highest_NQR_line_MHz": 0.204}, "Mn": {"Vzz_1e21_V_per_m2": 1.45, "asymmetry": 0.61, "Vzz_axis": "along b", "isotope": "55Mn", "quadrupole_coupling_size_MHz": 11.6, "highest_NQR_line_MHz": 3.26}}}, "ground_state": {"method": "r²SCAN", "program": "dft", "energy_above_hull_meV_per_atom": 49, "magnetic_order": "none"}, "notes_on_the_results": {"notes": ["By Löwdin's projections, Mn's d orbitals hold 5.95 electrons, and dxy + dx²−y² − (dxz + dyz)/2 − dz² is +0.04, with z along the axis of Vzz. These counts move charge from anions to cations, so they compare only between sites with like neighbours, and to about 0.03 electron. A positive imbalance makes Vzz more positive, but uneven p orbitals, which aren't counted, often outweigh it.", "At Ta1, Ta2 and Mo, a coarser mesh of k-points may change the gradient by up to a quarter, or by 0.04 × 10²¹ V/m² where it is small."]}, "run_times": {"this_property": ["r²SCAN single point with electric field gradients, 2 runs (8 atoms): 27 s (1,400 k-points) and 55 s (3,276 k-points) on 16 vCPUs (Intel Xeon).", "r²SCAN single point (8 atoms, 704 k-points): 23 s on 4 vCPUs (AMD EPYC).", "Together these used 23 vCPU-minutes."]}}